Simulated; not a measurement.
{"formula": "La2Rh2Al", "space_group": "Immm", "property": "relaxed structure and formation energy", "method": {"name": "r²SCAN", "program": "dft", "known_error": "On alloys and other crystals with few anions or none in our tests, it missed measured formation enthalpies by 0.05 eV per atom and volumes by 1.5% on average. Its competing phases and elements may have used any of our builds. Put on one zero, their energies agreed within 0.13 meV per atom in nine of ten, but about one magnetic run in fifty ended in another state."}, "notes": ["A learned potential took the relaxation's first steps, and DFT finished it. No distortion of lower symmetry was looked for, except any that an order of spins or orbitals brings, so the crystal may be unstable against one.", "The hull is built from a list of measured and predicted phases of these elements, in the same method. Most of those were relaxed by a learned potential and then loosely by DFT, which in a few left the potential's cell as it was.", "In our tests the cohesive energies of 22 transition metals missed by 0.4 eV per atom on average, and a compound carries its elements' errors in proportion.", "The states at the Fermi level are averaged over about 0.1 eV.", "The formation energy is relative to double hcp La, fcc Rh and fcc Al."], "structure": {"cell": {"a": 4.241, "b": 5.964, "c": 8.817}, "sites": [["La", "4i", 0, 0, 0.3022], ["Rh", "4g", 0, 0.2468, 0], ["Al", "2b", 0, 0.5, 0.5]], "relaxed_in": "r²SCAN", "before_relaxation": {"source": "a calculated one from the Alexandria database", "space_group": "Immm", "cell": {"a": 4.231, "b": 5.977, "c": 8.885}, "sites": [["La", "4i", 0, 0, 0.3003], ["Rh", "4g", 0, 0.2509, 0], ["Al", "2b", 0, 0.5, 0.5]]}}, "values": {"formation_energy_eV_per_atom": -0.817, "energy_above_hull_meV_per_atom": 28, "cohesive_energy_eV_per_atom": 5.28, "band_gap_eV": 0.0, "states_at_fermi_level_per_eV_per_atom": 0.67, "unenhanced_sommerfeld_coefficient_mJ_per_K2_per_mol_of_atoms": 1.58, "density_g_per_cm3": 7.6, "volume_Å3_per_atom": 22.3, "magnetic_order": "none", "dimensions_of_bonding": 3, "is_polar": false, "nearest_neighbours_Å": {"Rh–Al": 2.58, "La–Rh": 3.04}, "neighbours": {"La": "6 Rh (2 at 3.04 and 4 at 3.13 Å), 4 Al (2 at 3.41 and 2 at 3.45 Å) and 5 La (1 at 3.49 and 4 at 3.77 Å)", "Rh": "2 Al at 2.58 Å (110° apart), 2 Rh at 2.94 and 3.02 Å and 6 La (2 at 3.04 and 4 at 3.13 Å)", "Al": "4 Rh at 2.58 Å and 8 La (4 at 3.41 and 4 at 3.45 Å) [icosahedron]"}, "lowest_mixture_of_other_formulas": [{"formula": "La4Rh3", "space_group": "I-43d", "share_of_atoms": 0.467, "formation_energy_eV_per_atom": -0.736, "structure_is_from": "the Materials Project"}, {"formula": "LaRhAl", "space_group": "Pnma", "share_of_atoms": 0.4, "formation_energy_eV_per_atom": -0.864, "structure_is_from": "the Materials Project"}, {"formula": "RhAl", "space_group": "Pm-3m", "share_of_atoms": 0.133, "formation_energy_eV_per_atom": -1.167, "structure_is_from": "the Materials Project"}], "energy_above_that_mixture_meV_per_atom": 28}, "notes_on_the_results": {"notes": ["Another structure of this formula, one from Alexandria in space group C2/c, lies 26 meV per atom below the crystal. That structure has a formation energy of −0.843 eV per atom and 22.3 Å³ per atom, and is listed with 10 atoms in its primitive cell. On its own mesh of k-points, that structure's gap is zero in r²SCAN.", "No lower state came from starting with parallel or opposed spins."]}, "run_times": {"relaxation_and_ground_state": ["The learned potential PET-MAD, first guess at the structure, which DFT may not use (5 atoms): 11 s on 4 vCPUs (AMD EPYC).", "r²SCAN single point, 9 runs: from 5 s (5 atoms, 288 k-points, light settings) to 30 s (10 atoms, 144 k-points, spin-polarised, light settings) on 4 vCPUs, summing to 2.7 min.", "r²SCAN single point, 2 runs (10 atoms, 144 k-points, spin-polarised, light settings): 5 to 9 s each on 16 vCPUs (AMD EPYC).", "r²SCAN relaxation (5 atoms, 432 k-points, 7 steps): 14 s on 4 vCPUs (AMD EPYC).", "r²SCAN single point with band energies (5 atoms, 576 k-points, bands at 322 k-points): 16 s on 16 vCPUs (Intel Xeon).", "Together these used 20 vCPU-minutes."]}}